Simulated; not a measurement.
{"material": "amorphous Hf₀.₉Si₀.₁O₂ on 4H-SiC", "family": "amorphous insulators on GaN and silicon carbide", "design": {"channel": "4H-SiC", "host": "Hf", "guest": "Si", "share": 0.1, "nitrogen": 0}, "what": "one periodic stack of amorphous Hf₀.₉Si₀.₁O₂ and 4H-SiC(0001), with two interfaces", "formula": "Hf28C120H24O74Si123", "method": "Quenched from the melt with the learned potential PET-MAD, and partly relaxed in r²SCAN with the channel's inner planes held. The barriers use this stack's line-up, HSE06 edges for the channel, and dielectric-dependent PBE0 edges for the vibrating glass. The channel is two mirrored halves, whose backs are capped with hydrogen and face each other across a gap.", "check_against_measurements": {"summary": "Barriers for holes were compared with 18 photoemission values from three groups, mostly of simple oxides on GaN. A change of insulator within one group's values was 0.63 eV off, against 1.03 eV for predicting no change, but among the metal oxides alone it was hardly better than predicting no change. Barriers for electrons failed the same check (1.6 eV off, no better than no change), and oxynitrides, the interface's own dipole and the other properties are unchecked.", "properties": {"barrier for holes": {"bar": "missed, with an error in a change of 0.63 eV, where 0.5 was allowed and predicting no change gives 1.03", "least_change_taken_as_resolved": "0.65 eV"}}, "failed": {"barrier for electrons": "an error in a change of 1.63 eV, against a bar of 0.50 and 1.60 for predicting no change"}}, "known_limit": "Against 12 measured cases on GaN and SiC, ten of this method's conduction edges were within about 0.8 eV, as often high as low. MgO's was about 3 eV too low, and that of an oxide of Al and Ti 1.5 eV too high. So a change in the barrier for electrons between insulators was no better than predicting none.", "caveats": ["By our own rule, a cell is partly crystallised if its cations' strongest Bragg peak is over half a perfect crystal's. Glassy ones have 0.15 to 0.4 of it, and some lie between.", "The hybrid's gaps of these glasses can miss those of real films by about 2 eV either way. Silica's is 9.9 eV against a measured 8.9 (Afanas'ev and Stesmans, 2000), and MgO's barriers on GaN are 2.3 eV for holes and 0.1 for electrons, against a measured 1.2 and 2.8 (Supardan and colleagues, 2019)."], "against_photoemission": "This very pair wasn't compared. In the check's HfO₂ on 4H-SiC, the insulator's conduction edge over the channel's valence edge is 0.23 eV above one group's measured value, and the barrier for holes is 0.57 eV above one group's measured value. This design may miss by another amount.", "quench_ps": 13.8, "partly_crystallised": false, "strongest_bragg_peak_of_the_cations": 0.331, "barriers_ev": {"electrons": 0.833, "holes": 2.506}, "r2scan_gap_at_one_k_point_ev": 2.889, "largest_force_left_ev_angstrom": 0.046, "structure_from_learned_potential": {"lattice_angstrom": [[9.228, 5.328, 0.0], [-9.228, 5.328, 0.0], [0.0, 0.0, 43.851]], "sites_fractional": [["Si", 0.0034, 0.5028, 0.6235], ["Si", 0.1641, 0.833, 0.626], ["Si", 0.9981, 0.9991, 0.6253], ["Si", 0.1641, 0.3326, 0.6255], ["Si", 0.3336, 0.6672, 0.6259], ["Si", 0.3296, 0.1643, 0.6263], ["Si", 0.4998, 0.502, 0.6254], ["Si", 0.665, 0.8333, 0.6258], ["Si", 0.5047, 0.0042, 0.627], ["Si", 0.6669, 0.3338, 0.6244], ["Si", 0.8298, 0.6636, 0.6253], ["Si", 0.8351, 0.1632, 0.6233], ["C", 0.1692, 0.6699, 0.6107], ["C", 0.3332, 0.9991, 0.6122], ["C", 0.1653, 0.1667, 0.6109], ["C", 0.3329, 0.4999, 0.6113], ["C", 0.4993, 0.8347, 0.6115], ["C", 0.4987, 0.3332, 0.612], ["C", 0.6661, 0.6665, 0.6109], ["C", 0.8321, 0.996, 0.6101], ["C", 0.6684, 0.169, 0.6104], ["C", 0.8335, 0.4998, 0.6107], ["C", 0.9974, 0.8308, 0.6112], ["C", 0.0002, 0.3344, 0.6101], ["Si", 0.1678, 0.6679, 0.5676], ["Si", 0.3332, 0.9994, 0.5684], ["Si", 0.1664, 0.1667, 0.5679], ["Si", 0.3334, 0.5, 0.568], ["Si", 0.4997, 0.8338, 0.5682], ["Si", 0.4993, 0.333, 0.568], ["Si", 0.6667, 0.667, 0.5678], ["Si", 0.8329, 0.9988, 0.5675], ["Si", 0.6667, 0.167, 0.5676], ["Si", 0.8332, 0.4998, 0.5674], ["Si", 0.9994, 0.8328, 0.5679], ["Si", 0.0001, 0.3335, 0.5673], ["C", 0.1667, 0.5, 0.5533], ["C", 0.3333, 0.8333, 0.5533], ["C", 0.1667, 1.0, 0.5533], ["C", 0.3333, 0.3333, 0.5533], ["C", 0.5, 0.6667, 0.5533], ["C", 0.5, 0.1667, 0.5533], ["C", 0.6667, 0.5, 0.5533], ["C", 0.8333, 0.8333, 0.5533], ["C", 0.6667, 1.0, 0.5533], ["C", 0.8333, 0.3333, 0.5533], ["C", 0.0, 0.6667, 0.5533], ["C", 0.0, 0.1667, 0.5533], ["Si", 0.1667, 0.5, 0.5101], ["Si", 0.3333, 0.8333, 0.5101], ["Si", 0.1667, 1.0, 0.5101], ["Si", 0.3333, 0.3333, 0.5101], ["Si", 0.5, 0.6667, 0.5101], ["Si", 0.5, 0.1667, 0.5101], ["Si", 0.6667, 0.5, 0.5101], ["Si", 0.8333, 0.8333, 0.5101], ["Si", 0.6667, 1.0, 0.5101], ["Si", 0.8333, 0.3333, 0.5101], ["Si", 0.0, 0.6667, 0.5101], ["Si", 0.0, 0.1667, 0.5101], ["C", 0.1667, 0.6667, 0.4957], ["C", 0.3333, 0.0, 0.4957], ["C", 0.1667, 0.1667, 0.4957], ["C", 0.3333, 0.5, 0.4957], ["C", 0.5, 0.8333, 0.4957], ["C", 0.5, 0.3333, 0.4957], ["C", 0.6667, 0.6667, 0.4957], ["C", 0.8333, 0.0, 0.4957], ["C", 0.6667, 0.1667, 0.4957], ["C", 0.8333, 0.5, 0.4957], ["C", 0.0, 0.8333, 0.4957], ["C", 0.0, 0.3333, 0.4957], ["Si", 0.1667, 0.6667, 0.4527], ["Si", 0.3333, 0.0, 0.4527], ["Si", 0.1667, 0.1667, 0.4527], ["Si", 0.3333, 0.5, 0.4527], ["Si", 0.5, 0.8333, 0.4527], ["Si", 0.5, 0.3333, 0.4527], ["Si", 0.6667, 0.6667, 0.4527], ["Si", 0.8333, 0.0, 0.4527], ["Si", 0.6667, 0.1667, 0.4527], ["Si", 0.8333, 0.5, 0.4527], ["Si", 0.0, 0.8333, 0.4527], ["Si", 0.0, 0.3333, 0.4527], ["C", 1.0, 0.5, 0.4385], ["C", 0.1667, 0.8333, 0.4385], ["C", 0.0, 0.0, 0.4385], ["C", 0.1667, 0.3333, 0.4385], ["C", 0.3333, 0.6667, 0.4385], ["C", 0.3333, 0.1667, 0.4385], ["C", 0.5, 0.5, 0.4385], ["C", 0.6667, 0.8333, 0.4385], ["C", 0.5, 1.0, 0.4385], ["C", 0.6667, 0.3333, 0.4385], ["C", 0.8333, 0.6667, 0.4385], ["C", 0.8333, 0.1667, 0.4385], ["Si", 1.0, 0.5, 0.3953], ["Si", 0.1667, 0.8333, 0.3953], ["Si", 0.0, 0.0, 0.3953], ["Si", 0.1667, 0.3333, 0.3953], ["Si", 0.3333, 0.6667, 0.3953], ["Si", 0.3333, 0.1667, 0.3953], ["Si", 0.5, 0.5, 0.3953], ["Si", 0.6667, 0.8333, 0.3953], ["Si", 0.5, 1.0, 0.3953], ["Si", 0.6667, 0.3333, 0.3953], ["Si", 0.8333, 0.6667, 0.3953], ["Si", 0.8333, 0.1667, 0.3953], ["C", 0.1667, 0.6667, 0.3809], ["C", 0.3333, 0.0, 0.3809], ["C", 0.1667, 0.1667, 0.3809], ["C", 0.3333, 0.5, 0.3809], ["C", 0.5, 0.8333, 0.3809], ["C", 0.5, 0.3333, 0.3809], ["C", 0.6667, 0.6667, 0.3809], ["C", 0.8333, 0.0, 0.3809], ["C", 0.6667, 0.1667, 0.3809], ["C", 0.8333, 0.5, 0.3809], ["C", 0.0, 0.8333, 0.3809], ["C", 0.0, 0.3333, 0.3809], ["H", 0.1667, 0.6667, 0.3565], ["H", 0.3333, 0.0, 0.3565], ["H", 0.1667, 0.1667, 0.3565], ["H", 0.3333, 0.5, 0.3565], ["H", 0.5, 0.8333, 0.3565], ["H", 0.5, 0.3333, 0.3565], ["H", 0.6667, 0.6667, 0.3565], ["H", 0.8333, 0.0, 0.3565], ["H", 0.6667, 0.1667, 0.3565], ["H", 0.8333, 0.5, 0.3565], ["H", 0.0, 0.8333, 0.3565], ["H", 0.0, 0.3333, 0.3565], ["Si", 0.0032, 0.506, 0.9999], ["Si", 0.1712, 0.8397, 0.9984], ["Si", 0.0005, 0.0007, 0.0006], ["Si", 0.1683, 0.3355, 0.0005], ["Si", 0.3314, 0.6688, 0.9977], ["Si", 0.3344, 0.1685, 0.9997], ["Si", 0.4996, 0.5023, 0.9998], ["Si", 0.667, 0.8341, 0.9994], ["Si", 0.5056, 0.0011, 0.9994], ["Si", 0.6664, 0.3304, 0.001], ["Si", 0.8283, 0.6659, 0.0007], ["Si", 0.8357, 0.1671, 0.9996], ["C", 0.168, 0.6715, 0.0137], ["C", 0.3372, 0.0026, 0.0134], ["C", 0.168, 0.1679, 0.0147], ["C", 0.3331, 0.5033, 0.0136], ["C", 0.4992, 0.8321, 0.0134], ["C", 0.5006, 0.3348, 0.0138], ["C", 0.6656, 0.6684, 0.0151], ["C", 0.8334, 0.0008, 0.0143], ["C", 0.6697, 0.1663, 0.0147], ["C", 0.8337, 0.5007, 0.0143], ["C", 0.0007, 0.833, 0.0132], ["C", 0.0002, 0.3364, 0.0136], ["Si", 0.1672, 0.6678, 0.057], ["Si", 0.3339, 0.0002, 0.0569], ["Si", 0.1671, 0.167, 0.0574], ["Si", 0.3334, 0.5011, 0.057], ["Si", 0.4995, 0.8326, 0.0568], ["Si", 0.4999, 0.3336, 0.0572], ["Si", 0.6663, 0.6671, 0.0576], ["Si", 0.833, 0.0001, 0.0573], ["Si", 0.6672, 0.1663, 0.0575], ["Si", 0.8336, 0.5002, 0.0574], ["Si", 0.0004, 0.8331, 0.057], ["Si", 0.9997, 0.3339, 0.0571], ["C", 0.1667, 0.5, 0.0716], ["C", 0.3333, 0.8333, 0.0716], ["C", 0.1667, 1.0, 0.0716], ["C", 0.3333, 0.3333, 0.0716], ["C", 0.5, 0.6667, 0.0716], ["C", 0.5, 0.1667, 0.0716], ["C", 0.6667, 0.5, 0.0716], ["C", 0.8333, 0.8333, 0.0716], ["C", 0.6667, 1.0, 0.0716], ["C", 0.8333, 0.3333, 0.0716], ["C", 0.0, 0.6667, 0.0716], ["C", 0.0, 0.1667, 0.0716], ["Si", 0.1667, 0.5, 0.1148], ["Si", 0.3333, 0.8333, 0.1148], ["Si", 0.1667, 1.0, 0.1148], ["Si", 0.3333, 0.3333, 0.1148], ["Si", 0.5, 0.6667, 0.1148], ["Si", 0.5, 0.1667, 0.1148], ["Si", 0.6667, 0.5, 0.1148], ["Si", 0.8333, 0.8333, 0.1148], ["Si", 0.6667, 1.0, 0.1148], ["Si", 0.8333, 0.3333, 0.1148], ["Si", 0.0, 0.6667, 0.1148], ["Si", 0.0, 0.1667, 0.1148], ["C", 0.1667, 0.6667, 0.1292], ["C", 0.3333, 0.0, 0.1292], ["C", 0.1667, 0.1667, 0.1292], ["C", 0.3333, 0.5, 0.1292], ["C", 0.5, 0.8333, 0.1292], ["C", 0.5, 0.3333, 0.1292], ["C", 0.6667, 0.6667, 0.1292], ["C", 0.8333, 0.0, 0.1292], ["C", 0.6667, 0.1667, 0.1292], ["C", 0.8333, 0.5, 0.1292], ["C", 0.0, 0.8333, 0.1292], ["C", 0.0, 0.3333, 0.1292], ["Si", 0.1667, 0.6667, 0.1723], ["Si", 0.3333, 0.0, 0.1723], ["Si", 0.1667, 0.1667, 0.1723], ["Si", 0.3333, 0.5, 0.1723], ["Si", 0.5, 0.8333, 0.1723], ["Si", 0.5, 0.3333, 0.1723], ["Si", 0.6667, 0.6667, 0.1723], ["Si", 0.8333, 0.0, 0.1723], ["Si", 0.6667, 0.1667, 0.1723], ["Si", 0.8333, 0.5, 0.1723], ["Si", 0.0, 0.8333, 0.1723], ["Si", 0.0, 0.3333, 0.1723], ["C", 1.0, 0.5, 0.1865], ["C", 0.1667, 0.8333, 0.1865], ["C", 0.0, 0.0, 0.1865], ["C", 0.1667, 0.3333, 0.1865], ["C", 0.3333, 0.6667, 0.1865], ["C", 0.3333, 0.1667, 0.1865], ["C", 0.5, 0.5, 0.1865], ["C", 0.6667, 0.8333, 0.1865], ["C", 0.5, 1.0, 0.1865], ["C", 0.6667, 0.3333, 0.1865], ["C", 0.8333, 0.6667, 0.1865], ["C", 0.8333, 0.1667, 0.1865], ["Si", 1.0, 0.5, 0.2297], ["Si", 0.1667, 0.8333, 0.2297], ["Si", 0.0, 0.0, 0.2297], ["Si", 0.1667, 0.3333, 0.2297], ["Si", 0.3333, 0.6667, 0.2297], ["Si", 0.3333, 0.1667, 0.2297], ["Si", 0.5, 0.5, 0.2297], ["Si", 0.6667, 0.8333, 0.2297], ["Si", 0.5, 1.0, 0.2297], ["Si", 0.6667, 0.3333, 0.2297], ["Si", 0.8333, 0.6667, 0.2297], ["Si", 0.8333, 0.1667, 0.2297], ["C", 0.1667, 0.6667, 0.2441], ["C", 0.3333, 0.0, 0.2441], ["C", 0.1667, 0.1667, 0.2441], ["C", 0.3333, 0.5, 0.2441], ["C", 0.5, 0.8333, 0.2441], ["C", 0.5, 0.3333, 0.2441], ["C", 0.6667, 0.6667, 0.2441], ["C", 0.8333, 0.0, 0.2441], ["C", 0.6667, 0.1667, 0.2441], ["C", 0.8333, 0.5, 0.2441], ["C", 0.0, 0.8333, 0.2441], ["C", 0.0, 0.3333, 0.2441], ["H", 0.1667, 0.6667, 0.2685], ["H", 0.3333, 0.0, 0.2685], ["H", 0.1667, 0.1667, 0.2685], ["H", 0.3333, 0.5, 0.2685], ["H", 0.5, 0.8333, 0.2685], ["H", 0.5, 0.3333, 0.2685], ["H", 0.6667, 0.6667, 0.2685], ["H", 0.8333, 0.0, 0.2685], ["H", 0.6667, 0.1667, 0.2685], ["H", 0.8333, 0.5, 0.2685], ["H", 0.0, 0.8333, 0.2685], ["H", 0.0, 0.3333, 0.2685], ["O", 0.0019, 0.0066, 0.9636], ["O", 0.0251, 0.8507, 0.8517], ["Hf", 0.3571, 0.1712, 0.8045], ["O", 0.3348, 0.4989, 0.711], ["O", 0.0851, 0.5483, 0.8903], ["O", 0.6736, 0.5088, 0.9113], ["Si", 0.464, 0.1523, 0.7326], ["O", 0.8803, 0.1167, 0.9013], ["Hf", 0.9975, 0.6672, 0.8718], ["O", 0.865, 0.2932, 0.8421], ["O", 0.3319, 0.6573, 0.6636], ["O", 0.5996, 0.9479, 0.8939], ["O", 0.1889, 0.4863, 0.7866], ["Si", 0.0374, 0.3672, 0.7718], ["O", 0.9666, 0.2094, 0.7881], ["O", 0.905, 0.3477, 0.7033], ["O", 0.475, 0.308, 0.7212], ["O", 0.975, 0.6781, 0.9163], ["O", 0.0838, 0.6446, 0.8295], ["O", 0.4938, 0.1044, 0.9102], ["O", 0.3108, 0.6736, 0.9604], ["O", 0.9693, 0.7207, 0.7827], ["O", 0.6764, 0.3233, 0.9638], ["Hf", 0.9852, 0.6546, 0.6919], ["Hf", 0.5914, 0.7722, 0.8685], ["O", 0.8137, 0.5472, 0.7205], ["O", 0.6069, 0.0432, 0.8316], ["O", 0.771, 0.8097, 0.8972], ["O", 0.3881, 0.2723, 0.8942], ["O", 0.6008, 0.5913, 0.8502], ["Hf", 0.0289, 0.1672, 0.9372], ["O", 0.4665, 0.8077, 0.7251], ["O", 0.4291, 0.1251, 0.7685], ["Hf", 0.6679, 0.0969, 0.9283], ["O", 0.2583, 0.8665, 0.8993], ["O", 0.53, 0.0078, 0.9626], ["O", 0.2726, 0.7986, 0.7848], ["O", 0.0051, 0.9978, 0.6623], ["O", 0.1425, 0.8289, 0.6642], ["Hf", 0.8294, 0.7281, 0.7491], ["O", 0.0218, 0.5259, 0.6609], ["O", 0.8436, 0.1602, 0.9611], ["O", 0.6009, 0.2305, 0.8624], ["O", 0.135, 0.3312, 0.9015], ["Si", 0.6925, 0.2155, 0.8335], ["Hf", 0.5874, 0.408, 0.8725], ["O", 0.1134, 0.0649, 0.9069], ["Hf", 0.2862, 0.6345, 0.8188], ["O", 0.147, 0.6443, 0.7166], ["O", 0.6495, 0.8204, 0.6628], ["O", 0.8132, 0.5234, 0.8525], ["O", 0.1582, 0.3281, 0.9635], ["O", 0.6696, 0.3397, 0.6637], ["Hf", 0.3015, 0.8137, 0.739], ["O", 0.6679, 0.8291, 0.9621], ["O", 0.4782, 0.6775, 0.802], ["O", 0.8026, 0.6469, 0.9634], ["O", 0.3262, 0.9982, 0.7188], ["Hf", 0.4573, 0.9852, 0.868], ["O", 0.611, 0.1555, 0.7252], ["O", 0.4904, 0.6414, 0.9022], ["O", 0.4245, 0.3317, 0.8365], ["O", 0.4069, 0.7824, 0.8534], ["O", 0.7011, 0.5665, 0.7845], ["Hf", 0.1391, 0.8449, 0.8103], ["O", 0.2728, 0.4756, 0.8453], ["Hf", 0.288, 0.3374, 0.7387], ["O", 0.8363, 0.1486, 0.6598], ["O", 0.1861, 0.8534, 0.9601], ["Hf", 0.5213, 0.5257, 0.8076], ["Hf", 0.9589, 0.332, 0.8833], ["O", 0.1412, 0.0352, 0.7965], ["Hf", 0.6354, 0.4815, 0.6946], ["O", 0.5011, 0.513, 0.963], ["Hf", 0.2468, 0.3066, 0.8685], ["Hf", 0.8173, 0.4899, 0.9384], ["Hf", 0.9406, 0.967, 0.876], ["Hf", 0.9422, 0.0318, 0.8047], ["O", 0.0071, 0.5274, 0.9615], ["O", 0.6431, 0.6513, 0.719], ["O", 0.8067, 0.318, 0.9118], ["Hf", 0.3, 0.0702, 0.923], ["O", 0.0041, 0.8248, 0.718], ["O", 0.1723, 0.1447, 0.7241], ["O", 0.3152, 0.1522, 0.6633], ["O", 0.5329, 0.0298, 0.6633], ["O", 0.0957, 0.3457, 0.7385], ["Hf", 0.1782, 0.6981, 0.9317], ["Hf", 0.1144, 0.4448, 0.6945], ["O", 0.8448, 0.8951, 0.771], ["O", 0.8198, 0.6382, 0.6633], ["Hf", 0.1546, 0.0138, 0.6908], ["O", 0.5133, 0.5148, 0.6634], ["O", 0.8025, 0.9262, 0.8402], ["Hf", 0.7173, 0.1968, 0.686], ["O", 0.3307, 0.1634, 0.9623], ["O", 0.3727, 0.3526, 0.7806], ["O", 0.3236, 0.0083, 0.8338], ["Hf", 0.6315, 0.6656, 0.9341], ["O", 0.0764, 0.1468, 0.847], ["Hf", 0.8515, 0.5126, 0.8035], ["O", 0.669, 0.3114, 0.8074], ["O", 0.151, 0.3379, 0.6624], ["O", 0.9295, 0.4314, 0.7745], ["Hf", 0.4991, 0.6956, 0.6929]]}, "structure_after_r2scan": {"lattice_angstrom": [[9.228, 5.328, 0.0], [-9.228, 5.328, 0.0], [0.0, 0.0, 43.851]], "sites_fractional": [["Si", 0.0024, 0.5023, 0.624], ["Si", 0.1641, 0.8341, 0.6257], ["Si", 0.9972, 0.9993, 0.6248], ["Si", 0.1636, 0.3331, 0.6255], ["Si", 0.3335, 0.6674, 0.6257], ["Si", 0.3291, 0.1648, 0.6261], ["Si", 0.4999, 0.5021, 0.6251], ["Si", 0.6649, 0.8334, 0.6254], ["Si", 0.5046, 0.0042, 0.6269], ["Si", 0.6673, 0.3336, 0.6245], ["Si", 0.8297, 0.664, 0.6247], ["Si", 0.8349, 0.1629, 0.623], ["C", 0.1682, 0.6695, 0.6111], ["C", 0.3334, 0.9998, 0.6122], ["C", 0.1649, 0.1672, 0.6109], ["C", 0.3328, 0.4999, 0.6113], ["C", 0.4991, 0.8348, 0.6114], ["C", 0.4988, 0.3331, 0.6122], ["C", 0.6661, 0.6668, 0.6107], ["C", 0.8316, 0.996, 0.6098], ["C", 0.6683, 0.169, 0.6103], ["C", 0.8334, 0.4998, 0.6107], ["C", 0.9973, 0.8313, 0.611], ["C", 0.9998, 0.3347, 0.6102], ["Si", 0.1675, 0.6678, 0.5677], ["Si", 0.3333, 0.9994, 0.5684], ["Si", 0.1663, 0.1669, 0.5679], ["Si", 0.3333, 0.4999, 0.568], ["Si", 0.4996, 0.8337, 0.5681], ["Si", 0.4994, 0.333, 0.568], ["Si", 0.6667, 0.667, 0.5676], ["Si", 0.8328, 0.9986, 0.5673], ["Si", 0.6667, 0.1671, 0.5675], ["Si", 0.8333, 0.4996, 0.5674], ["Si", 0.9992, 0.8328, 0.5678], ["Si", 0.0001, 0.3337, 0.5674], ["C", 0.1667, 0.5, 0.5533], ["C", 0.3333, 0.8333, 0.5533], ["C", 0.1667, 1.0, 0.5533], ["C", 0.3333, 0.3333, 0.5533], ["C", 0.5, 0.6667, 0.5533], ["C", 0.5, 0.1667, 0.5533], ["C", 0.6667, 0.5, 0.5533], ["C", 0.8333, 0.8333, 0.5533], ["C", 0.6667, 1.0, 0.5533], ["C", 0.8333, 0.3333, 0.5533], ["C", 0.0, 0.6667, 0.5533], ["C", 0.0, 0.1667, 0.5533], ["Si", 0.1667, 0.5, 0.5101], ["Si", 0.3333, 0.8333, 0.5101], ["Si", 0.1667, 1.0, 0.5101], ["Si", 0.3333, 0.3333, 0.5101], ["Si", 0.5, 0.6667, 0.5101], ["Si", 0.5, 0.1667, 0.5101], ["Si", 0.6667, 0.5, 0.5101], ["Si", 0.8333, 0.8333, 0.5101], ["Si", 0.6667, 1.0, 0.5101], ["Si", 0.8333, 0.3333, 0.5101], ["Si", 0.0, 0.6667, 0.5101], ["Si", 0.0, 0.1667, 0.5101], ["C", 0.1667, 0.6667, 0.4957], ["C", 0.3333, 0.0, 0.4957], ["C", 0.1667, 0.1667, 0.4957], ["C", 0.3333, 0.5, 0.4957], ["C", 0.5, 0.8333, 0.4957], ["C", 0.5, 0.3333, 0.4957], ["C", 0.6667, 0.6667, 0.4957], ["C", 0.8333, 0.0, 0.4957], ["C", 0.6667, 0.1667, 0.4957], ["C", 0.8333, 0.5, 0.4957], ["C", 0.0, 0.8333, 0.4957], ["C", 0.0, 0.3333, 0.4957], ["Si", 0.1667, 0.6667, 0.4527], ["Si", 0.3333, 0.0, 0.4527], ["Si", 0.1667, 0.1667, 0.4527], ["Si", 0.3333, 0.5, 0.4527], ["Si", 0.5, 0.8333, 0.4527], ["Si", 0.5, 0.3333, 0.4527], ["Si", 0.6667, 0.6667, 0.4527], ["Si", 0.8333, 0.0, 0.4527], ["Si", 0.6667, 0.1667, 0.4527], ["Si", 0.8333, 0.5, 0.4527], ["Si", 0.0, 0.8333, 0.4527], ["Si", 0.0, 0.3333, 0.4527], ["C", 1.0, 0.5, 0.4385], ["C", 0.1667, 0.8333, 0.4385], ["C", 0.0, 0.0, 0.4385], ["C", 0.1667, 0.3333, 0.4385], ["C", 0.3333, 0.6667, 0.4385], ["C", 0.3333, 0.1667, 0.4385], ["C", 0.5, 0.5, 0.4385], ["C", 0.6667, 0.8333, 0.4385], ["C", 0.5, 1.0, 0.4385], ["C", 0.6667, 0.3333, 0.4385], ["C", 0.8333, 0.6667, 0.4385], ["C", 0.8333, 0.1667, 0.4385], ["Si", 1.0, 0.5, 0.3953], ["Si", 0.1667, 0.8333, 0.3953], ["Si", 0.0, 0.0, 0.3953], ["Si", 0.1667, 0.3333, 0.3953], ["Si", 0.3333, 0.6667, 0.3953], ["Si", 0.3333, 0.1667, 0.3953], ["Si", 0.5, 0.5, 0.3953], ["Si", 0.6667, 0.8333, 0.3953], ["Si", 0.5, 1.0, 0.3953], ["Si", 0.6667, 0.3333, 0.3953], ["Si", 0.8333, 0.6667, 0.3953], ["Si", 0.8333, 0.1667, 0.3953], ["C", 0.1667, 0.6667, 0.3809], ["C", 0.3333, 0.0, 0.3809], ["C", 0.1667, 0.1667, 0.3809], ["C", 0.3333, 0.5, 0.3809], ["C", 0.5, 0.8333, 0.3809], ["C", 0.5, 0.3333, 0.3809], ["C", 0.6667, 0.6667, 0.3809], ["C", 0.8333, 0.0, 0.3809], ["C", 0.6667, 0.1667, 0.3809], ["C", 0.8333, 0.5, 0.3809], ["C", 0.0, 0.8333, 0.3809], ["C", 0.0, 0.3333, 0.3809], ["H", 0.1667, 0.6667, 0.3565], ["H", 0.3333, 0.0, 0.3565], ["H", 0.1667, 0.1667, 0.3565], ["H", 0.3333, 0.5, 0.3565], ["H", 0.5, 0.8333, 0.3565], ["H", 0.5, 0.3333, 0.3565], ["H", 0.6667, 0.6667, 0.3565], ["H", 0.8333, 0.0, 0.3565], ["H", 0.6667, 0.1667, 0.3565], ["H", 0.8333, 0.5, 0.3565], ["H", 0.0, 0.8333, 0.3565], ["H", 0.0, 0.3333, 0.3565], ["Si", 0.0021, 0.5021, 1.0], ["Si", 0.1698, 0.8344, 0.9992], ["Si", 0.0005, 0.9994, 0.0006], ["Si", 0.1674, 0.3333, 0.0005], ["Si", 0.3315, 0.6656, 0.9982], ["Si", 0.3327, 0.1657, 0.0003], ["Si", 0.5001, 0.5006, 0.9993], ["Si", 0.6669, 0.8322, 0.9996], ["Si", 0.5021, 0.9984, 0.0002], ["Si", 0.6651, 0.3271, 0.0004], ["Si", 0.8283, 0.6642, 0.0008], ["Si", 0.8345, 0.1642, 0.9992], ["C", 0.1672, 0.6676, 0.0138], ["C", 0.3346, 0.9993, 0.014], ["C", 0.1672, 0.1664, 0.0149], ["C", 0.3333, 0.5005, 0.0136], ["C", 0.4988, 0.8306, 0.0135], ["C", 0.5004, 0.3327, 0.0135], ["C", 0.6655, 0.6664, 0.015], ["C", 0.8335, 0.999, 0.0142], ["C", 0.6685, 0.164, 0.0144], ["C", 0.8327, 0.498, 0.0138], ["C", 0.0005, 0.8312, 0.0131], ["C", 0.9993, 0.3337, 0.0135], ["Si", 0.1669, 0.667, 0.0571], ["Si", 0.3334, 0.9995, 0.0572], ["Si", 0.1668, 0.1668, 0.0575], ["Si", 0.3336, 0.5005, 0.0569], ["Si", 0.4995, 0.8323, 0.0569], ["Si", 0.5, 0.3334, 0.057], ["Si", 0.6662, 0.6667, 0.0575], ["Si", 0.8331, 0.9999, 0.0572], ["Si", 0.6673, 0.166, 0.0574], ["Si", 0.8331, 0.4994, 0.0573], ["Si", 0.0002, 0.8329, 0.057], ["Si", 0.9994, 0.3333, 0.0571], ["C", 0.1667, 0.5, 0.0716], ["C", 0.3333, 0.8333, 0.0716], ["C", 0.1667, 1.0, 0.0716], ["C", 0.3333, 0.3333, 0.0716], ["C", 0.5, 0.6667, 0.0716], ["C", 0.5, 0.1667, 0.0716], ["C", 0.6667, 0.5, 0.0716], ["C", 0.8333, 0.8333, 0.0716], ["C", 0.6667, 1.0, 0.0716], ["C", 0.8333, 0.3333, 0.0716], ["C", 0.0, 0.6667, 0.0716], ["C", 0.0, 0.1667, 0.0716], ["Si", 0.1667, 0.5, 0.1148], ["Si", 0.3333, 0.8333, 0.1148], ["Si", 0.1667, 1.0, 0.1148], ["Si", 0.3333, 0.3333, 0.1148], ["Si", 0.5, 0.6667, 0.1148], ["Si", 0.5, 0.1667, 0.1148], ["Si", 0.6667, 0.5, 0.1148], ["Si", 0.8333, 0.8333, 0.1148], ["Si", 0.6667, 1.0, 0.1148], ["Si", 0.8333, 0.3333, 0.1148], ["Si", 0.0, 0.6667, 0.1148], ["Si", 0.0, 0.1667, 0.1148], ["C", 0.1667, 0.6667, 0.1292], ["C", 0.3333, 0.0, 0.1292], ["C", 0.1667, 0.1667, 0.1292], ["C", 0.3333, 0.5, 0.1292], ["C", 0.5, 0.8333, 0.1292], ["C", 0.5, 0.3333, 0.1292], ["C", 0.6667, 0.6667, 0.1292], ["C", 0.8333, 0.0, 0.1292], ["C", 0.6667, 0.1667, 0.1292], ["C", 0.8333, 0.5, 0.1292], ["C", 0.0, 0.8333, 0.1292], ["C", 0.0, 0.3333, 0.1292], ["Si", 0.1667, 0.6667, 0.1723], ["Si", 0.3333, 0.0, 0.1723], ["Si", 0.1667, 0.1667, 0.1723], ["Si", 0.3333, 0.5, 0.1723], ["Si", 0.5, 0.8333, 0.1723], ["Si", 0.5, 0.3333, 0.1723], ["Si", 0.6667, 0.6667, 0.1723], ["Si", 0.8333, 0.0, 0.1723], ["Si", 0.6667, 0.1667, 0.1723], ["Si", 0.8333, 0.5, 0.1723], ["Si", 0.0, 0.8333, 0.1723], ["Si", 0.0, 0.3333, 0.1723], ["C", 1.0, 0.5, 0.1865], ["C", 0.1667, 0.8333, 0.1865], ["C", 0.0, 0.0, 0.1865], ["C", 0.1667, 0.3333, 0.1865], ["C", 0.3333, 0.6667, 0.1865], ["C", 0.3333, 0.1667, 0.1865], ["C", 0.5, 0.5, 0.1865], ["C", 0.6667, 0.8333, 0.1865], ["C", 0.5, 1.0, 0.1865], ["C", 0.6667, 0.3333, 0.1865], ["C", 0.8333, 0.6667, 0.1865], ["C", 0.8333, 0.1667, 0.1865], ["Si", 1.0, 0.5, 0.2297], ["Si", 0.1667, 0.8333, 0.2297], ["Si", 0.0, 0.0, 0.2297], ["Si", 0.1667, 0.3333, 0.2297], ["Si", 0.3333, 0.6667, 0.2297], ["Si", 0.3333, 0.1667, 0.2297], ["Si", 0.5, 0.5, 0.2297], ["Si", 0.6667, 0.8333, 0.2297], ["Si", 0.5, 1.0, 0.2297], ["Si", 0.6667, 0.3333, 0.2297], ["Si", 0.8333, 0.6667, 0.2297], ["Si", 0.8333, 0.1667, 0.2297], ["C", 0.1667, 0.6667, 0.2441], ["C", 0.3333, 0.0, 0.2441], ["C", 0.1667, 0.1667, 0.2441], ["C", 0.3333, 0.5, 0.2441], ["C", 0.5, 0.8333, 0.2441], ["C", 0.5, 0.3333, 0.2441], ["C", 0.6667, 0.6667, 0.2441], ["C", 0.8333, 0.0, 0.2441], ["C", 0.6667, 0.1667, 0.2441], ["C", 0.8333, 0.5, 0.2441], ["C", 0.0, 0.8333, 0.2441], ["C", 0.0, 0.3333, 0.2441], ["H", 0.1667, 0.6667, 0.2685], ["H", 0.3333, 0.0, 0.2685], ["H", 0.1667, 0.1667, 0.2685], ["H", 0.3333, 0.5, 0.2685], ["H", 0.5, 0.8333, 0.2685], ["H", 0.5, 0.3333, 0.2685], ["H", 0.6667, 0.6667, 0.2685], ["H", 0.8333, 0.0, 0.2685], ["H", 0.6667, 0.1667, 0.2685], ["H", 0.8333, 0.5, 0.2685], ["H", 0.0, 0.8333, 0.2685], ["H", 0.0, 0.3333, 0.2685], ["O", 0.0054, 0.0062, 0.9634], ["O", 0.0247, 0.8536, 0.852], ["Hf", 0.3675, 0.1756, 0.8044], ["O", 0.3384, 0.4994, 0.71], ["O", 0.0814, 0.5362, 0.8898], ["O", 0.6924, 0.5244, 0.9091], ["Si", 0.4636, 0.1548, 0.7312], ["O", 0.8914, 0.1177, 0.9003], ["Hf", 0.0048, 0.6706, 0.8712], ["O", 0.8576, 0.2884, 0.8415], ["O", 0.3322, 0.6589, 0.6634], ["O", 0.6036, 0.9658, 0.8955], ["O", 0.14, 0.4854, 0.7966], ["Si", 0.0234, 0.3681, 0.7737], ["O", 0.9586, 0.204, 0.7864], ["O", 0.9105, 0.3327, 0.7045], ["O", 0.4744, 0.3102, 0.7204], ["O", 0.983, 0.6722, 0.9165], ["O", 0.1344, 0.6907, 0.8359], ["O", 0.466, 0.0989, 0.9111], ["O", 0.3119, 0.6654, 0.9608], ["O", 0.9609, 0.7087, 0.7843], ["O", 0.6754, 0.3165, 0.9628], ["Hf", 0.9874, 0.6617, 0.6914], ["Hf", 0.6073, 0.789, 0.8693], ["O", 0.8162, 0.5471, 0.7198], ["O", 0.6016, 0.0393, 0.8333], ["O", 0.7831, 0.8201, 0.8981], ["O", 0.413, 0.3349, 0.8926], ["O", 0.6123, 0.611, 0.8477], ["Hf", 0.0333, 0.1671, 0.9368], ["O", 0.4679, 0.8113, 0.7241], ["O", 0.4234, 0.1242, 0.7667], ["Hf", 0.6534, 0.1085, 0.9301], ["O", 0.2536, 0.8424, 0.8996], ["O", 0.5146, 0.0038, 0.963], ["O", 0.2691, 0.8025, 0.7828], ["O", 0.0011, 0.9964, 0.6619], ["O", 0.1423, 0.832, 0.664], ["Hf", 0.8264, 0.7279, 0.7487], ["O", 0.0166, 0.5226, 0.6618], ["O", 0.839, 0.1571, 0.9606], ["O", 0.601, 0.2332, 0.8645], ["O", 0.1382, 0.334, 0.9004], ["Si", 0.6838, 0.2107, 0.8348], ["Hf", 0.5958, 0.4227, 0.8703], ["O", 0.1247, 0.0616, 0.9082], ["Hf", 0.2969, 0.6543, 0.8172], ["O", 0.149, 0.65, 0.7159], ["O", 0.6507, 0.821, 0.6625], ["O", 0.8274, 0.5313, 0.8476], ["O", 0.1566, 0.3269, 0.9635], ["O", 0.6738, 0.3399, 0.6639], ["Hf", 0.3044, 0.8203, 0.7372], ["O", 0.6688, 0.8276, 0.9624], ["O", 0.4635, 0.6751, 0.7925], ["O", 0.8067, 0.6469, 0.9633], ["O", 0.3251, 0.0029, 0.7169], ["Hf", 0.4501, 0.9834, 0.869], ["O", 0.6107, 0.1574, 0.7248], ["O", 0.5002, 0.658, 0.9026], ["O", 0.4339, 0.3365, 0.8351], ["O", 0.4228, 0.7877, 0.8533], ["O", 0.6824, 0.5571, 0.7819], ["Hf", 0.1369, 0.8474, 0.8097], ["O", 0.3185, 0.4994, 0.8401], ["Hf", 0.2895, 0.3391, 0.7382], ["O", 0.8359, 0.1471, 0.6593], ["O", 0.1847, 0.8402, 0.9603], ["Hf", 0.5046, 0.5304, 0.8073], ["Hf", 0.9514, 0.3201, 0.8826], ["O", 0.1445, 0.0394, 0.797], ["Hf", 0.6386, 0.4841, 0.6937], ["O", 0.5071, 0.5129, 0.9625], ["Hf", 0.2617, 0.3305, 0.8671], ["Hf", 0.8183, 0.4916, 0.938], ["Hf", 0.9537, 0.976, 0.8758], ["Hf", 0.9481, 0.0369, 0.8048], ["O", 0.0058, 0.52, 0.9615], ["O", 0.6468, 0.6544, 0.7183], ["O", 0.8061, 0.3181, 0.9114], ["Hf", 0.2698, 0.0183, 0.9296], ["O", 0.0037, 0.8279, 0.7185], ["O", 0.163, 0.1504, 0.7229], ["O", 0.3134, 0.1545, 0.6632], ["O", 0.5332, 0.0299, 0.6633], ["O", 0.1169, 0.3779, 0.7429], ["Hf", 0.1756, 0.6708, 0.9305], ["Hf", 0.1167, 0.4473, 0.6949], ["O", 0.8481, 0.8915, 0.7725], ["O", 0.8201, 0.6401, 0.663], ["Hf", 0.1516, 0.0184, 0.6902], ["O", 0.5144, 0.5151, 0.6631], ["O", 0.8105, 0.9359, 0.841], ["Hf", 0.7189, 0.1941, 0.6859], ["O", 0.3241, 0.1535, 0.9632], ["O", 0.3625, 0.3499, 0.7808], ["O", 0.3261, 0.0098, 0.8336], ["Hf", 0.6368, 0.6691, 0.9338], ["O", 0.086, 0.1578, 0.8472], ["Hf", 0.8211, 0.4971, 0.7998], ["O", 0.6433, 0.2944, 0.8084], ["O", 0.1507, 0.3395, 0.6625], ["O", 0.8975, 0.4104, 0.7716], ["Hf", 0.4999, 0.6967, 0.6922]]}, "definitions": "The barrier for holes is the channel's valence edge less the insulator's, and that for electrons is the insulator's conduction edge less the channel's. By our own rule, the glass's valence edge passes over one filled level for every 20 anions, which in oxides usually puts it 0.2 to 0.7 eV under the highest, and with nitrogen can put it further. Its conduction edge passes over up to as many empty levels that are spread over fewer than ten atoms.", "run_times": ["r²SCAN and HSE06 on the channel's crystal (8 atoms): 8 s on 16 vCPUs (Intel Xeon).", "melt, quench and vibrations of the glass with PET-MAD, 6 runs (99 atoms): 1,576 to 2,757 s each on 4 vCPUs (AMD EPYC).", "r²SCAN relaxation of the glass in the DFT code, 6 runs (99 atoms): 158 to 299 s each on 16 vCPUs (AMD EPYC, Intel Xeon).", "levels of the glass in the DFT code, once with HSE06 and twice with dielectric-dependent PBE0, 6 runs (99 atoms): 419 to 753 s each on 16 vCPUs (AMD EPYC, Intel Xeon).", "melt and quench of the insulator on the channel with PET-MAD, 10 runs (273 atoms): 605 to 1,688 s each on 16 vCPUs (AMD EPYC, Intel Xeon).", "r²SCAN relaxation of the stack in the DFT code, 10 runs (369 atoms): 255 to 599 s each on 16 vCPUs (Intel Xeon)."]}